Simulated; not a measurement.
{"formula": "KNbF6", "space_group": "P4_2/mcm", "property": "second-order optical susceptibility", "method": {"name": "the symmetry of the structure as r²SCAN relaxed it, within 0.03 Å", "program": "dft", "known_error": "It is exact for that structure, but the relaxation can lose a weak distortion, and can't find one that the starting structure's symmetry forbids."}, "notes": ["The remaining notes are on the crystal's structure and ground state.", "The gap of a halide in r²SCAN is typically 25 to 35% too narrow, by our tests."], "structure": {"cell": {"a": 5.262, "c": 9.673}, "sites": [["K", "2b", 0, 0, 0.25], ["Nb", "2c", 0.5, 0.5, 0], ["F", "4i", 0.2429, 0.2429, 0], ["F", "8o", 0.3181, 0.3181, 0.362]], "relaxed_in": "r²SCAN", "starting_structure": "a calculated one from the Materials Project"}, "values": {"powder_d_pm_per_V": 0.0, "largest_d_with_pump_and_harmonic_polarised_alike_pm_per_V": 0.0}, "ground_state": {"method": "r²SCAN", "program": "dft", "energy_above_hull_meV_per_atom": 0, "magnetic_order": "none"}, "notes_on_the_results": {"notes": ["It is zero, since the crystal has an inversion centre.", "The remaining notes are on the crystal's structure and ground state.", "The crystal's relaxation began in space group P-4c2 with 16 atoms in the primitive cell, and ended within 0.03 Å of the higher symmetry of space group P4_2/mcm."]}}